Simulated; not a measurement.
{"formula": "Ag2WS4", "space_group": "I-42m", "property": "spin–orbit splittings at the band edges", "method": {"name": "r²SCAN with spin–orbit coupling", "program": "dft", "known_error": "In our tests on 11 semiconductors with no atom heavier than tellurium, r²SCAN's split-off energies were typically 5% under the measured ones (in Carrier and Wei, arXiv:cond-mat/0403409), while its gaps are usually too narrow, and its spin splittings have had only one test against measurement (Sakano et al., arXiv:1205.3005)."}, "notes": ["The bands, and so the gap, were made self-consistent with spin–orbit coupling, with no atom moved.", "Coordinates of k are in the reciprocal axes of the conventional cell.", "The remaining notes are on the crystal's structure and ground state.", "r²SCAN+rVV10 puts Cu's and Ag's filled d levels too high, so such a compound's gap is typically 0.6 to 1.1 eV too narrow, and can close."], "caution": "The crystal's structure or ground state is in some doubt; see the notes after the results.", "structure": {"cell": {"a": 5.911, "c": 9.596}, "sites": [["Ag", "4c", 0, 0.5, 0], ["W", "2a", 0, 0, 0], ["S", "8i", 0.2115, 0.2115, 0.1429]], "relaxed_in": "r²SCAN+rVV10", "starting_structure": "a guess, made by putting other elements into another crystal's structure, and relaxing or resizing it with learned potentials"}, "values": {"r²SCAN_gap_without_the_coupling_eV": 1.47, "r²SCAN_gap_with_the_coupling_eV": 1.43, "valence_top_at": "near k = (0.51, 0.49, 0.06)", "conduction_bottom_at": "zone-boundary point k = (0, 0, 1)", "valence_spin_splitting_meV": 1, "valence_spin_splitting_coefficient_α_eV_Å": 0.08, "conduction_spin_splitting_meV": 0, "conduction_spin_splitting_coefficient_α_eV_Å": "under 0.05"}, "ground_state": {"method": "r²SCAN+rVV10", "program": "dft", "energy_above_hull_meV_per_atom": 106, "magnetic_order": "none"}, "notes_on_the_results": {"notes": ["Without the coupling, neither edge is a threefold level that lies clear of the other bands, so no split-off energy is given.", "Spins at the valence edge: the band's two branches lie 1.4 meV apart. The edge lies 0.042 Å⁻¹ from the zone-boundary point k = (0.5, 0.5, 0), where time reversal makes them meet, and under 1 meV higher than the band there. Near that point they part by 2αk, with a linear coefficient α of 0.08 eV Å along [1 −1 0] and next to nothing across it. The edge was found in a direction in which α is under 0.05 eV Å. The spins keep mostly to one axis, along [1 1 0]. Their component along it makes up 93% of their squared length, with each direction of k weighted by its splitting squared. The points that are equivalent to it, or nearly, have other axes, and over them all the share is 50%. Rashba's pattern makes up 25% of the spins' squared length, with the same weights.", "Spins at the conduction edge: the band's two branches lie within 1 meV of each other. Near the zone-boundary point k = (0, 0, 1) they have no splitting that is linear in k, or one with a coefficient under 0.05 eV Å. The fit gives about 0.046, which is too small to be resolved here.", "The remaining notes are on the crystal's structure and ground state.", "Only estimates put some other structures of this formula higher, so one may still be lower. They rest partly on a stored DFT result in the DFT code's r²SCAN, shifted by a fit to the scale of the DFT code's r²SCAN+rVV10, and partly on a structure that a learned potential relaxed, and DFT didn't."]}, "run_times": {"this_property": ["r²SCAN single point, 2 runs (7 atoms): 7 s (75 k-points) and 13 s (245 k-points) on 4 vCPUs (Intel Xeon).", "r²SCAN single point with band energies, 3 runs (7 atoms, 75 k-points): from 5 s (bands at 10 k-points) to 17 s (bands at 61 k-points) on 4 vCPUs (Intel Xeon), summing to 31 s.", "r²SCAN+SOC single point with band energies (7 atoms, 75 k-points, with a search for the band edges over many further k-points): 24 s on 16 vCPUs (Intel Xeon).", "Together these used 9.8 vCPU-minutes."]}}